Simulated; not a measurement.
{"formula": "Sc8As3PTe4", "space_group": "R-3m", "property": "relaxed structure and formation energy", "method": {"name": "r²SCAN", "program": "dft", "known_error": "On compounds other than oxides and halides in our tests, it missed measured formation enthalpies by 0.06 eV per atom and volumes by 1.6% on average. Its competing phases and elements may have used any of our builds. Put on one zero, their energies agreed within 0.13 meV per atom in nine of ten, but about one magnetic run in fifty ended in another state."}, "notes": ["A learned potential took the relaxation's first steps, and DFT finished it. No distortion of lower symmetry was looked for, except any that an order of spins or orbitals brings, so the crystal may be unstable against one.", "The values with spin–orbit coupling rest on a further run, with no atom moved. All the others leave it out.", "The hull is built from a list of measured and predicted phases of these elements, in the same method. Most of those were relaxed by a learned potential and then loosely by DFT, which in a few left the potential's cell as it was.", "In our tests the cohesive energies of 22 transition metals missed by 0.4 eV per atom on average, and a compound carries its elements' errors in proportion.", "The states at the Fermi level are averaged over about 0.1 eV.", "A label such as Sc1 counts that element's sites, in the structure's order.", "The formation energy is relative to hcp Sc (ferromagnetic in r²SCAN, unlike the real metal; the moments lower that metal by about 40 meV per Sc atom), black As (not its usual form), black P (measured enthalpies usually start from red P or else from white P, which lies higher) and trigonal Te.", "Our list of phases has no other structure of this formula, so none was compared."], "values": {"formation_energy_eV_per_atom": -1.526, "energy_above_hull_meV_per_atom": 38, "cohesive_energy_eV_per_atom": 4.86, "band_gap_eV": 0.0, "states_at_fermi_level_per_eV_per_atom": 0.47, "unenhanced_sommerfeld_coefficient_mJ_per_K2_per_mol_of_atoms": 1.11, "density_g_per_cm3": 5.15, "volume_Å3_per_atom": 22.68, "magnetic_order": "none", "formation_energy_with_spin_orbit_eV_per_atom": -1.522, "band_gap_with_spin_orbit_eV": 0.0, "states_at_fermi_level_with_spin_orbit_per_eV_per_atom": 0.47, "dimensions_of_bonding": 3, "is_polar": false, "nearest_neighbours_Å": {"Sc–P": 2.65, "Sc–As": 2.7, "Sc–Te": 2.98}, "neighbours": {"Sc1": "3 As at 2.70 Å, 3 Te at 2.98 Å and 3 Sc at 3.67 Å [ScAs₃Te₃ octahedron, angles 83 to 95°]", "Sc2": "1 P at 2.65 Å, 2 As at 2.71 Å, 3 Te (2 at 2.98 and 1 at 3.03 Å) and 3 Sc (2 at 3.60 and 1 at 3.67 Å) [ScPAs₂Te₃ octahedron, angles 83 to 96°]", "As": "6 Sc (2 at 2.70 and 4 at 2.71 Å)", "P": "6 Sc at 2.65 Å", "Te1": "6 Sc at 3.03 Å", "Te2": "6 Sc at 2.98 Å"}, "lowest_mixture_of_other_formulas": [{"formula": "Sc2AsTe", "space_group": "P6_3/mmc", "share_of_atoms": 0.75, "formation_energy_eV_per_atom": -1.547, "structure_is_by_analogy": true}, {"formula": "Sc2PTe", "space_group": "P6_3/mmc", "share_of_atoms": 0.25, "formation_energy_eV_per_atom": -1.615, "structure_is_by_analogy": true}], "energy_above_that_mixture_meV_per_atom": 38}, "structure": {"cell": {"a": 7.924, "c": 20.021}, "sites": [["Sc", "6c", 0, 0, 0.2379], ["Sc", "18h", 0.1632, 0.8368, 0.5702], ["As", "9d", 0.5, 0, 0.5], ["P", "3b", 0, 0, 0.5], ["Te", "3a", 0, 0, 0], ["Te", "9e", 0.5, 0, 0]], "relaxed_in": "r²SCAN", "before_relaxation": {"source": "a calculated one from the Alexandria database", "space_group": "R-3m", "cell": {"a": 7.932, "c": 20.064}, "sites": [["Sc", "6c", 0, 0, 0.2381], ["Sc", "18h", 0.1629, 0.8371, 0.5702], ["As", "9d", 0.5, 0, 0.5], ["P", "3b", 0, 0, 0.5], ["Te", "3a", 0, 0, 0], ["Te", "9e", 0.5, 0, 0]]}}, "notes_on_the_results": {"notes": ["Through its 3 As and 3 Te, Sc1 shares edges with 12 Sc, and corners with 6 Sc (Sc–As/Te–Sc 180°). Through its 2 As, 1 P and 3 Te, Sc2 shares edges with 12 Sc, and corners with 6 Sc (Sc–P/As/Te–Sc 180°).", "No lower state came from starting with parallel or opposed spins."]}, "run_times": {"relaxation_and_ground_state": ["The learned potential PET-MAD, first guess at the structure, which DFT may not use (16 atoms): 15 s on 4 vCPUs (Intel Xeon).", "r²SCAN single point, 8 runs (16 atoms): from 11 s (3×3×3 k-mesh, spin-polarised) to 35 s (98 k-points, spin-polarised, light settings) on 4 vCPUs (AMD EPYC), summing to 2.9 min.", "r²SCAN single point, 3 runs: from 11 s (32 atoms, 49 k-points, spin-polarised, light settings) to 26 s (16 atoms, 700 k-points) on 16 vCPUs (AMD EPYC), summing to 52 s.", "r²SCAN relaxation (16 atoms, 5×5×5 k-mesh, 4 steps): 20 s on 16 vCPUs (Intel Xeon).", "r²SCAN single point with band energies (16 atoms, 5×5×5 k-mesh, bands at 90 k-points): 18 s on 16 vCPUs (AMD EPYC).", "r²SCAN single point with density of states (16 atoms, 4×4×4 k-mesh, 8×8×8 k-mesh for the density of states): 13 s on 16 vCPUs (AMD EPYC).", "r²SCAN+SOC single point with density of states (16 atoms, 4×4×4 k-mesh, 8×8×8 k-mesh for the density of states): 28 s on 16 vCPUs (AMD EPYC).", "Together these used 48 vCPU-minutes."]}}